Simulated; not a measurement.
{"formula": "VWRu2", "space_group": "P4/mmm", "property": "Mössbauer parameters", "of": {"nucleus": "99Ru"}, "method": {"name": "r²SCAN", "program": "dft", "known_error": "In our tests its isomer shifts missed 11 measured ones by 0.06 mm/s on average, of a range of 1.9."}, "notes": ["The parameters are for atoms at rest. Velocities are for the γ ray of 89.4 keV. The coupling is eQVzz, for the excited level's tabulated quadrupole moment Q of +231 mb (Stone, IAEA, INDC(NDS)-0833, 2021).", "The isomer shift is against Ru metal, from the density at the nucleus by a straight line that is fitted to the measured shifts of 11 sites. Four of those are complex ions, which we calculated in salts of our own choice. We haven't compared this nucleus's calculated couplings with measured ones.", "Spin–orbit coupling is left out, which can move the gradients at and beside W. In our tests it moved some heavy elements' by next to nothing, and Bi's in Bi₂Se₃ by over half."], "structure": {"cell": {"a": 2.871, "c": 6.827}, "sites": [["V", "1a", 0, 0, 0], ["W", "1b", 0, 0, 0.5], ["Ru", "2h", 0.5, 0.5, 0.2187]], "relaxed_in": "r²SCAN", "starting_structure": "a calculated one from the Alexandria database"}, "values": {"sites": {"Ru": {"isomer_shift_mm_per_s": 0.06, "quadrupole_coupling_mm_per_s": -0.09, "Vzz_1e21_V_per_m2": -1.22, "asymmetry": 0, "Vzz_axis": "along c"}}}, "ground_state": {"method": "r²SCAN", "program": "dft", "energy_above_hull_meV_per_atom": 88, "magnetic_order": "none"}, "notes_on_the_results": {"notes": ["By Löwdin's projections, Ru's d orbitals hold 7.31 electrons, and dxy + dx²−y² − (dxz + dyz)/2 − dz² is −0.02, with z along the axis of Vzz. These counts move charge from anions to cations, so they compare only between sites with like neighbours, and to about 0.03 electron. A positive imbalance makes Vzz more positive, but uneven p orbitals, which aren't counted, often outweigh it."]}, "run_times": {"this_property": ["r²SCAN single point with electric field gradients (4 atoms, 17,248 k-points): 20 s on 16 vCPUs (AMD EPYC).", "r²SCAN single point with electric field gradients (4 atoms, 7,056 k-points): 40 s on 4 vCPUs (Intel Xeon).", "r²SCAN single point (4 atoms, 3,584 k-points): 27 s on 4 vCPUs (Intel Xeon).", "Together these used 9.8 vCPU-minutes."]}}